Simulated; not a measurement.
{"formula": "Cs2NaAg3F12", "space_group": "R-3", "property": "spin–orbit splittings at the band edges", "method": {"name": "r²SCAN with spin–orbit coupling", "program": "dft", "known_error": "In our tests on 11 semiconductors with no atom heavier than tellurium, r²SCAN's split-off energies were typically 5% under the measured ones (in Carrier and Wei, arXiv:cond-mat/0403409), while its gaps are usually too narrow, and its spin splittings have had only one test against measurement (Sakano et al., arXiv:1205.3005)."}, "notes": ["The bands, and so the gap, were made self-consistent with spin–orbit coupling, with no atom moved.", "The crystal has an inversion, which with time reversal keeps every level twofold, so no band's spins are split.", "Coordinates of k are in the reciprocal axes of the conventional cell.", "The remaining notes are on the crystal's structure and ground state.", "In our tests on oxides and fluorides of Cu or Ag that is beyond divalent, the gap in r²SCAN was typically 45 to 65% narrower than HSE06's, which may itself be too wide."], "structure": {"cell": {"a": 7.852, "c": 17.706}, "sites": [["Cs", "6c", 0, 0, 0.3686], ["Na", "3a", 0, 0, 0], ["Ag", "9d", 0.5, 0, 0.5], ["F", "18f", 0.0036, 0.2271, 0.9217], ["F", "18f", 0.0648, 0.8063, 0.2276]], "relaxed_in": "r²SCAN", "starting_structure": "a guess, made by putting other elements into another crystal's structure, and relaxing or resizing it with learned potentials"}, "values": {"r²SCAN_gap_without_the_coupling_eV": 2.22, "r²SCAN_gap_with_the_coupling_eV": 2.2, "valence_top_at": "Γ", "conduction_bottom_at": "near k = (0.08, 0.5, 0.83)", "valence_spin_splitting_meV": 0, "valence_spin_splitting_coefficient_α_eV_Å": 0, "conduction_spin_splitting_meV": 0, "conduction_spin_splitting_coefficient_α_eV_Å": 0}, "ground_state": {"method": "r²SCAN", "program": "dft", "energy_above_hull_meV_per_atom": 4, "magnetic_order": "none"}, "notes_on_the_results": {"notes": ["Without the coupling, the conduction edge at the zone-boundary point k = (0, 0.5, 1) has three levels within 79 meV. With it, the second pair of levels there lies 43 meV higher than the first, and the third 79 meV higher. The closest fit to one threefold level has a split-off energy of 5.1 meV. That doesn't count as a value, since unrelated levels can fit so small an energy by chance.", "Without the coupling, the valence edge isn't a threefold level that lies clear of the other bands, so it gets no split-off energy."]}, "run_times": {"this_property": ["r²SCAN+SOC single point with band energies (18 atoms, 3×3×3 k-mesh, with a search for the band edges over many further k-points): 22 s on 16 vCPUs (Intel Xeon)."]}}